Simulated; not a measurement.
{"formula": "EuBiO2I", "space_group": "P2_1/m", "property": "magnetic ground state among collinear orders", "method": {"name": "r²SCAN", "program": "dft", "known_error": "On compounds whose moments are Eu's in our tests, it told rightly whether a magnet has a net moment or is an antiferromagnet in 40 of 65, gave a net moment to 25 of the 51 antiferromagnets, and gave moments to all 6 that have no magnetic order. Its competing phases and elements may have used any of our builds. Put on one zero, their energies agreed within 0.13 meV per atom in nine of ten, but about one magnetic run in fifty ended in another state."}, "notes": ["The moments are spins alone, and a site's is that within a sphere whose radius is about 0.4 of its atom's shortest bond.", "A label such as O2 counts that element's sites, in the structure's order.", "The values with spin–orbit coupling rest on a further run, with no atom moved and the spins started along c. All the others leave it out.", "r²SCAN can make the volume of a compound of divalent Eu 5% too small.", "r²SCAN puts europium's filled 4f states too high, so the real gap may be much wider than r²SCAN's.", "With spin–orbit coupling a gap in r²SCAN is usually too narrow, so it needn't be nearer the real one than the gap without."], "caution": "Some of these results are doubtful; see the notes after them.", "structure": {"cell": {"a": 7.508, "b": 4.252, "c": 7.921, "beta": 104.16}, "sites": [["Eu", "2e", 0.1636, 0.25, 0.4193], ["Bi", "2e", 0.1485, 0.25, 0.9076], ["O", "2e", 0.9745, 0.25, 0.0977], ["O", "2e", 0.9908, 0.25, 0.6463], ["I", "2e", 0.5564, 0.25, 0.2848]], "relaxed_in": "r²SCAN", "starting_structure": "a calculated one from the Open Quantum Materials Database"}, "values": {"magnetic_order": "ferromagnetic", "kind_of_order_is_decided_in_this_method": false, "net_moment_μB_per_formula_unit": 7.0, "magnetisation_T": 0.67, "site_moments_μB": {"Eu": 6.67, "O2": -0.04}, "with_spin_orbit": {"sizes_of_spin_moments_μB": {"Eu": 6.61}, "net_spin_moment_μB_per_formula_unit": 6.93}, "without_it_on_the_same_k_points": {"sizes_of_spin_moments_μB": {"Eu": 6.66}, "net_spin_moment_μB_per_formula_unit": 7.0}, "list_of_orders": [{"order": "parallel spins", "energy_meV_per_magnetic_atom": 0}, {"order": "spins opposed in none of the Eu–Eu pairs at 3.71 Å, none at 5.34 Å and all at 6.83 Å", "energy_meV_per_magnetic_atom": 0.5}, {"order": "spins opposed in none of the Eu–Eu pairs at 3.71 Å, all at 5.34 Å and all at 6.83 Å", "energy_meV_per_magnetic_atom": 0.9}, {"order": "spins opposed in none of the Eu–Eu pairs at 3.71 Å, all at 5.34 Å and none at 6.83 Å", "energy_meV_per_magnetic_atom": 1.1}, {"order": "spins opposed in all of the Eu–Eu pairs at 3.71 Å, all at 5.34 Å and all at 6.83 Å", "energy_meV_per_magnetic_atom": 5.0}]}, "ground_state": {"method": "r²SCAN", "program": "dft", "energy_above_hull_meV_per_atom": 47}, "notes_on_the_results": {"notes": ["By their coarse meshes of k-points, the list's energies can be several meV off.", "Another structure of this formula, one built by analogy with a form of SrBiO₂I, in space group Cmcm, lies 22 meV per atom below the crystal.", "Going by its formulas, the lowest mixture of competing phases holds more trivalent Eu than the crystal does. r²SCAN binds that ion too weakly, and so puts the crystal too low against that mixture.", "The magnetic order is undecided, since the lowest states are too close to rank with confidence. One of them has opposed spins and no net moment, and the values are for another.", "This is the lowest state found from ten collinear starts. The list's distances and energies, per Eu, are from rougher runs with fewer k-points, on the structure relaxed from parallel spins. With the full k-points, and relaxed only where that promised a gain, the best other state lies 0.5 meV per Eu higher. The list leaves out further states, from +2.6 up."]}}